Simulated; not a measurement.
{"formula": "Cs2CeF6", "space_group": "P-3m1", "property": "Bader charges", "method": {"name": "r²SCAN, with Bader's analysis of the density", "program": "our DFT code", "known_error": "In our tests on over 100 crystals, our DFT code's and VASP's mean charges of an element differed by 0.01 e in the median, and by about 0.3 e at most, in perchlorates, where our DFT code's match a calculation with all the electrons."}, "notes": ["A Bader charge is not an oxidation state: in a salt it's usually smaller, and in an alloy it also counts how the atoms share the space.", "Our own script averages the atoms' charges, and gives any maximum of the density on a bond between two like atoms of a non-metal or metalloid to those atoms.", "The remaining notes are on the crystal's structure and ground state.", "The gap of a halide in r²SCAN is typically 25 to 35% too narrow, by our tests."], "structure": {"cell": {"a": 6.61, "c": 4.94}, "sites": [["Cs", "2d", "1/3", "2/3", 0.2959], ["Ce", "1a", 0, 0, 0], ["F", "6i", 0.1605, 0.8395, 0.7682]], "relaxed_in": "r²SCAN", "starting_structure": "a calculated one, made by putting other elements into a structure from the Materials Project or the Crystallography Open Database and relaxing it with the learned potential PET-OMat"}, "values": {"mean_charges_e": {"Cs": 0.93, "Ce": 2.6, "F": -0.74}, "mean_basin_volumes_Å3": {"Cs": 34.6, "Ce": 15.7, "F": 17.0}}, "ground_state": {"method": "r²SCAN", "program": "our DFT code", "energy_above_hull_meV_per_atom": 0, "magnetic_order": "none"}, "run_times": {"this_property": ["Our DFT code, r²SCAN single point with Bader charges (9 atoms, 243 k-points): 15 s on 4 vCPUs (AMD EPYC)."]}}